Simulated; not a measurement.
{"fragment": "CH2CHCH", "formula": "C3H4", "face": "θ-CuAl₂(101)", "about": "Part of a network of reactions for the thermal atomic layer deposition of CuAl2 on itself. The slab was cut from the crystal at rev-vdW-DF2's lattice (a = 6.044, c = 4.870 Å), and is 6.3 Å thick, with its lowest 42% of atoms held and Al and Cu outermost. In rev-vdW-DF2 its surface energy is 20% above that of the lowest face that was tried, (001), at chemical potentials midway between those of the film's equilibria with its two neighbouring solids. In rev-vdW-DF2's tests of this slab with Cl, CO and an adatom, a finer k-mesh than the energies' moved an energy of adsorption by up to 0.03 eV (2.5%), a wider cell (where the site was the same) by 0.01 eV (1.1%), and more held layers by 0.11 eV (10.4%), where the percentages are of those energies' mean size. By rev-vdW-DF2's static energies this ending would take up more Al even at the film's Al-poor limit, so a lone fragment here binds to a face that would probably be partly covered. The film is taken to be this form of the crystal, though it may grow in another, or be amorphous.", "method": "Plane-wave PAW DFT. rev-vdW-DF2 made the structures and vibrations, from starts that learned potentials proposed, and r²SCAN+rVV10, optB88-vdW and RPBE are single points on those structures. optB88-vdW is close kin to rev-vdW-DF2, so their agreement shows little, and RPBE has no dispersion, so it binds large fragments too weakly. A star marks what is adsorbed. Each fragment is alone in its cell on a clean face, where a film that grows is crowded and rough. Energies are electronic, with no zero-point energy unless they say so. The slab is Al48Cu24, with its lowest 30 atoms held, in a cell of 1.41 nm² by 22.5 Å, with a dipole correction. Its k-mesh is 2×2 shifted for structures and 3×3 shifted for energies, which are extrapolated from a Gaussian smearing of 0.2 eV. Each energy had a search for lower electronic states. rev-vdW-DF2's also tested for a magnet, and the other methods have spin only where it found one. Free molecules and solids were relaxed in rev-vdW-DF2 too, in cells and meshes of their own, and each method has one cutoff for them and the slab. Atoms count as bonded within 1.22 times the sum of their covalent radii plus 0.1 Å, and hollows of different stacking aren't told apart. Wavenumbers are with the slab held still, so by the reduced mass the stretch of a bond to one of its atoms is too low, by up to about half where that atom is much the lighter.", "search": "The learned potential PET-MAD relaxed 112 starts, which were made by docking it at random sites. It then tried 64 changes to the lowest. Another learned potential relaxed 144 more starts. DFT relaxed 5 of the proposed structures.", "known_errors": ["Against 9 binding energies of H, O and small molecules on Ru, Rh and Ir, derived from measurements, the mean absolute error was 0.33 eV (29% of the mean size) in rev-vdW-DF2, 0.49 (43%) in r²SCAN+rVV10, 0.33 (29%) in optB88-vdW and 0.29 (25%) in RPBE. In rev-vdW-DF2, all of them were too strong. RPBE's error is mostly that of NH₃ and two alkanes, which it binds too weakly or not at all. In rev-vdW-DF2, 7 differences between them of over 0.2 eV (0.61 on average) were 25% off, and 100% had the right sign. So rev-vdW-DF2 missed our pass mark (0.2 eV and 25%, with differences under 50% off and 85% right in sign). Trends between faces are barely tested. No measured case had a halogen, a precursor or a large ligand, or was on Mo or a compound.", "A random 75 early fragments were searched again, about three times as hard and from another seed. In rev-vdW-DF2 that found a state over 0.1 eV lower (3% of a mean formation energy) in 6 of them, by at most 0.8 eV. The larger ones among them had had about 50 to 65 starts on PET-MAD, where later ones have 112."], "first_starts_that_became_something_else_on_PET-MAD": {"cyclo[CH2CHCH]*": 1}, "formation_energy_eV": {"reaction": "3 CH4(g) → CH2CHCH* + 4 H2(g)", "rev-vdW-DF2": 3.14, "r²SCAN+rVV10": 3.42, "optB88-vdW": 3.05, "RPBE": 4.07, "range": "1.02 eV, 30% of their mean size (0.37 eV without RPBE)", "signs": "agree"}, "in_rev-vdW-DF2": {"bonded": "C to 1 Al and 1 Cu; C to 1 Cu; C to 1 Al", "bonds_to_the_slab_Å": {"C1–Al(s)": [1.97], "C1–Cu(s)": [2.16], "C3–Cu(s)": [2.37], "C5–Al(s)": [2.07]}, "own_bonds_Å": {"C1–H2": 1.1, "C1–C3": 1.38, "C3–H4": 1.1, "C3–C5": 1.47, "C5–H6": 1.1, "C5–H7": 1.1}, "bader_charge_e": -1.36, "bader_charges_e": {"C1": -0.79, "H2": 0.02, "C3": -0.07, "H4": 0.03, "C5": -0.58, "H6": 0.01, "H7": 0.01}, "work_function_eV": {"clean": 4.6, "with_it": 4.45}, "d_band_centre_of_the_bonded_atoms_when_clean_eV": -3.3, "largest_move_of_a_slab_atom_Å": 0.35, "poses_and_their_eV_above_it_on_the_structures_mesh": [["C to 1 Al and 1 Cu; C to 1 Cu; C to 1 Al", 0.0], ["C to 1 Al and 1 Cu; C to 1 Al", 0.01], ["C to 1 Al and 1 Cu; C to 1 Cu; C to 1 Al", 0.05], ["C to 1 Al and 1 Cu; C to 1 Al", 0.08]], "structure_Å": "C1 0.00 0.00 1.43; H2 -0.80 -0.63 1.84; C3 1.27 -0.21 1.93; H4 1.43 -1.04 2.64; C5 2.43 0.66 1.65; H6 2.20 1.72 1.84; H7 3.33 0.38 2.21; Cu(s) 0.86 -1.11 -0.22; Al(s) -0.48 1.27 0.00; Al(s) 2.95 0.71 -0.36"}, "run_times": ["a search for a fragment's poses with the learned potential PET-MAD (79 atoms): 432 s on 16 vCPUs (Intel Xeon).", "relaxations with a learned potential, and not DFT (79 atoms): 24 s on one shared H100.", "rev-vdW-DF2 relaxation of a slab, 6 runs (72 to 79 atoms): 46 to 83 s each on 16 vCPUs (AMD EPYC, Intel Xeon).", "rev-vdW-DF2 single point on a slab, with a search for lower electronic states, 4 runs (72 to 79 atoms): 18 to 665 s each on 16 vCPUs (AMD EPYC, Intel Xeon).", "r²SCAN+rVV10 single point on a slab, with a search for lower electronic states, 2 runs (72 to 79 atoms): 124 to 152 s each on 16 vCPUs (AMD EPYC, Intel Xeon).", "optB88-vdW single point on a slab, with a search for lower electronic states, 2 runs (72 to 79 atoms): 28 to 87 s each on 16 vCPUs (AMD EPYC).", "RPBE single point on a slab, with a search for lower electronic states, 2 runs (72 to 79 atoms): 21 to 34 s each on 16 vCPUs (AMD EPYC).", "rev-vdW-DF2 force constants of an adsorbate by finite differences in the DFT code, 2 runs (79 atoms): 230 to 259 s each on 16 vCPUs (AMD EPYC, Intel Xeon)."]}